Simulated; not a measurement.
{"formula": "GaAl3O6", "space_group": "P-1", "property": "point defect", "of": {"defect": "interstitial H"}, "method": {"name": "HSE06 supercell at one k-point, with the atoms relaxed from where r²SCAN left them after a search in PBEsol, and corrected for its size, with r²SCAN's changes of energy in a larger supercell of 240 atoms", "program": "VASP 6.6.1, with our DFT code for the band gap and the permittivities, and pydefect 0.10.1 for the correction", "known_error": "Hydrogen's levels were 0.09 eV from measured ones on average in eight semiconductors, though in wide gaps it came out deep where a shallow state is also seen; those tests had no larger supercell and no relaxation in the hybrid."}, "notes": ["Charges from +1 to −1 were calculated, in a supercell of 120 atoms whose images lie 10.2 Å apart. There, at one mean-value k-point, away from Γ, VASP relaxed 35 defect structures with PBEsol, and then, with r²SCAN, the best at each charge that the defect held. A relaxation stops, often at its first step in the second functional, once it is predicted to gain under 4 meV more in the first or 8 meV in the second, and that gain is counted. One that runs out of steps may have up to 50 meV left. The size correction (after Kumagai and Oba) uses a static permittivity of 8.2 to 9.6 by axis.", "Only its likeliest places were calculated, so a lower one may have been missed. Only the nearest neighbours are listed, so longer bonds may be left out.", "The remaining notes are on the crystal's structure and ground state.", "The gap in r²SCAN is typically 20 to 30% too narrow, by our tests."], "caution": "Some of these results are doubtful; see the notes after them.", "structure": {"cell": {"a": 5.67, "b": 5.864, "c": 6.13, "alpha": 76.17, "beta": 76.28, "gamma": 89.99}, "sites": [["Ga", "2i", 0.2041, 0.2051, 0.181], ["Al", "2i", 0.2035, 0.7043, 0.1822], ["Al", "2i", 0.3173, 0.0799, 0.6822], ["Al", "2i", 0.3179, 0.579, 0.6813], ["O", "2i", 0.1093, 0.3299, 0.6803], ["O", "2i", 0.1165, 0.8329, 0.6678], ["O", "2i", 0.2577, 0.5078, 0.003], ["O", "2i", 0.2586, 0.9907, 0.0034], ["O", "2i", 0.433, 0.6613, 0.3453], ["O", "2i", 0.4389, 0.1643, 0.3518]], "relaxed_in": "r²SCAN", "starting_structure": "an ordered model of a disordered alloy, made by putting other elements into a structure from the Materials Project or the Crystallography Open Database and relaxing it with the learned potential PET-OMat"}, "values": {"host_band_gap_eV": 5.8, "stable_charges": [1, -1], "transition_levels": [{"charges": "+1/-1", "above_valence_band_eV": 4.32, "below_conduction_band_eV": 1.48}]}, "ground_state": {"method": "r²SCAN", "program": "our DFT code", "energy_above_hull_meV_per_atom": 12, "magnetic_order": "none"}, "notes_on_the_results": {"notes": ["VASP then relaxed the perfect cell and four of the defect's structures in HSE06, on the same lattice. The perfect cell's atoms moved by up to 0.01 Å, which gained 0.03 eV, and the defect's structures were given the same moves beforehand. The valence-band top is the perfect cell's highest level, moved by r²SCAN's step from its k-point to the true top. The gap of 5.80 eV is HSE06's by our DFT code on r²SCAN's structure, plus the 0.04 eV by which relaxing widened it at the cell's k-point.", "With r²SCAN, VASP also relaxed the states that are stable or nearly so in a larger supercell, of 240 atoms whose images lie 14.1 Å apart, and corrected them likewise. That changed their energies by −0.01 eV at +1, −0.01 eV at 0 and 0.00 eV at −1. HSE06 wasn't run in that cell, and its energies at those charges are given the same changes.", "As the Fermi level rises through the gap, the defect's charge goes from +1 to −1. (+1/−1) lies 4.32 eV above the valence-band top and 1.48 eV below the conduction-band bottom. It takes more than one electron at once (negative U), and there the charge 0 lies 1.13 eV higher.", "Counting from the valence-band top, the study from r²SCAN's energies, in HSE06's gap of 5.76 eV on r²SCAN's structure, has (+1/−1) at 4.29 eV.", "At a charge of +1, it has 2 O at 1.11 to 1.30 Å. At a charge of −1, it has 1 Ga at 1.65 Å and 1 Al at 1.65 Å.", "The defect's own relaxation in HSE06 gained 0.01 eV at +1, 0.01 eV at 0 and 0.01 eV at −1.", "From H₂ gas at 1000 K and 1 bar, whatever else that would form, H⁺ costs −1.89 eV with the Fermi level at the valence-band top.", "HSE06 often makes so wide a gap too narrow, by a few tenths of an eV or, in the widest, by over 2 eV, so levels may lie further from one edge or both than is given, and one just inside the true gap may be missed."]}, "run_times": {"this_property": ["Our DFT code, r²SCAN single point (20 atoms, 48 k-points): 9 s on 4 vCPUs (Intel Xeon 6975P-C).", "Our DFT code, HSE06 single point with band energies (20 atoms, 36 k-points, bands at 6 k-points): 82 s on 16 vCPUs (AMD EPYC).", "Our DFT code, r²SCAN single point with band energies (20 atoms, 100 k-points, bands at 4 k-points): 10 s on 4 vCPUs (AMD EPYC 9R45).", "Our DFT code, r²SCAN DFPT Γ-point phonons, permittivity and Born charges with their ground state (20 atoms, 48 k-points, further k-points of its own for the field's response): 4 s on one H100 GPU.", "pydefect, finite-size charge corrections, 42 runs: 2 to 4 s each on 4 vCPUs, summing to 1.9 min.", "Its runs, timed or not, include those on the perfect crystal, and the semilocal search for the defect's structures."]}}